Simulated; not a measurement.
{"material": "amorphous La₆₁Al₃₉ oxynitride with 5% N", "nominal_atomic_percent": {"Al": 15.83, "La": 24.76, "N": 2.97, "O": 56.44}, "how_its_cells_were_made": "The learned potential PET-MAD-S 1.6 cooled 6 melts of about 101 atoms (starting temperature 3300 to 4100 K) at 73 to 89 K/ps, with its pressure corrected to DFT's, to 45% of their starting temperature, and then to 300 K in a few ps. VASP, in r²SCAN+rVV10 without spin, then relaxed each glass's atoms and volume at 0 K. Springs kept the hot anions from pairing. So fast a quench leaves more disorder than a real glass has, and the composition may really crystallise or unmix.", "cell": "Number 5 of 6. One cell's values scatter about the glass's.", "atoms_in_the_cell": {"Al": 16, "La": 25, "N": 3, "O": 57}, "structure": {"method": "A learned potential's quench, last relaxed in r²SCAN+rVV10 by our DFT code.", "cubic_cell_side_angstrom": 11.461, "positions_angstrom": {"Al": [[1.72, 3.84, 2.35], [2.5, 0.74, 1.31], [2.5, 7.06, 2.34], [7.02, 10.45, 11.1], [5.02, 8.52, 1.73], [3.38, 11.1, 7.33], [9.48, 8.88, 9.4], [11.17, 0.1, 2.68], [8.66, 10.09, 1.86], [10.46, 5.14, 1.22], [7.24, 4.31, 5.06], [10.69, 5.85, 9.84], [7.93, 9.53, 4.61], [8.23, 4.17, 10.57], [10.6, 9.57, 6.66], [2.86, 2.71, 8.36]], "La": [[6.49, 9.7, 7.8], [3.65, 9.17, 10.48], [5.41, 7.41, 4.94], [7.1, 7.35, 10.94], [5.14, 5.83, 8.28], [8.1, 2.05, 1.79], [10.62, 7.59, 4.24], [2.33, 5.35, 5.39], [8.52, 5.92, 7.42], [6.06, 2.0, 6.98], [2.25, 9.62, 4.03], [8.76, 0.86, 9.21], [0.84, 11.05, 9.38], [4.76, 3.65, 2.76], [11.29, 3.3, 7.91], [10.36, 3.82, 4.16], [5.36, 11.46, 3.78], [2.15, 1.56, 5.18], [11.1, 8.39, 0.59], [7.77, 6.21, 2.57], [0.22, 2.49, 0.06], [1.7, 7.59, 8.05], [9.51, 0.9, 5.64], [2.86, 4.95, 11.03], [5.15, 1.87, 10.89]], "N": [[6.04, 5.17, 3.97], [11.43, 3.83, 2.03], [8.75, 4.49, 0.88]], "O": [[9.23, 2.44, 7.46], [3.71, 6.78, 6.68], [5.94, 7.06, 1.54], [10.91, 11.1, 7.43], [1.03, 8.02, 2.56], [7.94, 2.77, 4.43], [9.64, 7.26, 10.12], [0.1, 5.71, 11.35], [0.72, 0.44, 1.23], [4.81, 1.93, 5.03], [3.41, 8.01, 1.14], [7.63, 2.52, 10.61], [5.45, 8.05, 9.48], [6.37, 0.11, 9.97], [8.11, 7.89, 4.1], [3.18, 6.51, 9.49], [8.49, 8.55, 1.05], [10.19, 6.51, 2.27], [10.38, 10.03, 2.27], [6.72, 4.33, 6.77], [3.17, 0.2, 2.82], [5.01, 11.45, 7.63], [10.95, 1.55, 9.63], [0.66, 11.38, 4.14], [0.54, 8.66, 6.01], [5.85, 1.7, 1.93], [2.48, 3.52, 3.88], [3.15, 0.18, 11.23], [6.72, 7.2, 7.09], [6.41, 9.66, 5.44], [1.28, 8.69, 10.26], [7.86, 9.42, 9.83], [2.42, 2.58, 1.25], [4.54, 3.01, 8.76], [2.41, 1.08, 7.78], [8.19, 11.32, 0.64], [0.06, 5.86, 8.31], [2.74, 9.8, 8.29], [5.73, 9.58, 0.49], [1.81, 3.17, 9.73], [3.23, 10.88, 5.61], [2.5, 5.36, 1.9], [7.74, 10.67, 3.26], [3.16, 7.11, 3.96], [10.4, 10.09, 10.23], [9.98, 1.35, 2.98], [7.24, 5.36, 9.63], [8.75, 5.32, 5.14], [7.75, 0.22, 7.16], [4.77, 4.02, 0.35], [9.75, 4.38, 9.61], [9.65, 8.51, 7.71], [9.51, 9.88, 5.31], [2.29, 3.63, 6.97], [11.41, 2.45, 5.66], [0.15, 5.65, 5.0], [4.76, 9.21, 3.29]]}}, "density": {"method": "The volume that VASP's r²SCAN+rVV10 gave after the learned potential's quench.", "known_error": "It was 4% from the measured density (root mean square) in 45 oxide glasses and dense films.", "g_per_cm3": 5.36}, "thermal_conductivity": {"method": "Calculated by the harmonic theory of Allen and Feldman, in r²SCAN+rVV10 without spin, by our plane-wave PAW DFT code. That relaxed the cell's atoms again at its volume, to 0.003 eV/Å, and found its force constants by perturbation theory, at 500 eV and Γ. They were interpolated to 4×4×4 wavevectors, with the long-ranged forces of the Born charges. A mode's diffusivity sums its couplings to the others by the heat flux, and we gave that sum's delta function a Gaussian's standard deviation of 0.97 meV, which is four spacings of the lower half of the modes. The modes have Bose–Einstein statistics, and the structure is frozen at every temperature. Anharmonicity, the long free paths of sound waves, any electrons' heat and a film's interfaces are left out.", "known_error": "It usually reads low, and it failed its check on films. For about 55 bulk oxide glasses at room temperature, it gave a median 0.8 of the measured value, and 0.65 to 1.1 for eight in ten. About a quarter of those were measured as diffusivities, which we multiplied by our own heat capacities. For 19 oxide and nitride films the median was 0.8 too, but that range was 0.5 to 1.6, and it predicted the changes between one laboratory's films no better than assuming none. In–Zn and In–Ga–Zn oxides read 0.45 to 0.75, and no oxide of Hf or Zr could be checked. Other temperatures are nearly unchecked, and the cold values can be much lower still, as Si₃N₄'s was at 100 K.", "cautions": ["Some of these results are doubtful; see the notes after them."], "at_300_k_w_per_m_k": 0.788, "along_x_y_and_z_at_300_k_w_per_m_k": [0.789, 0.777, 0.797], "by_temperature_w_per_m_k": {"100 K": 0.426, "150 K": 0.572, "200 K": 0.673, "250 K": 0.741, "300 K": 0.788, "400 K": 0.845, "500 K": 0.876, "600 K": 0.895}, "notes_on_the_results": {"cautions": ["In this cell, some interpolated modes away from Γ are imaginary, and are left out."]}}, "dielectric_response": {"method": "Perturbation theory in r²SCAN+rVV10 by our DFT code, on a shifted 2×2×2 mesh, with the ions' part from the harmonic modes at Γ. One soft mode can dominate that part in a cell.", "known_error": "These weren't themselves checked against measurements. In 356 oxide cells both constants were a median 2% above those of a method in VASP, whose static constant erred by about 25% against measured oxides. That one was 1.6 to 1.8 times too high for five of nine films with much La or Zr, and only 0.4 to 0.6 of the four highest measured constants, those of Nb₂O₅, SrTa₂O₆, LaLuO₃ and a bismuth borate.", "electronic_dielectric_constant": 3.91, "static_dielectric_constant": 22.7, "mean_born_charges_e": {"Al": 2.59, "La": 4.03, "N": -2.81, "O": -2.35}}, "run_times": ["r²SCAN+rVV10 relaxation, perturbation theory with a field and Allen–Feldman sums in our DFT code (101 atoms): 626 s on 16 vCPUs (AMD EPYC)."]}